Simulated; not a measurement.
{"formula": "CaPd7Sb2", "space_group": "I4/mmm", "property": "Bader charges", "method": {"name": "r²SCAN, with Bader's analysis of the density", "program": "our DFT code", "known_error": "In our tests on over 100 crystals, our DFT code's and VASP's mean charges of an element differed by 0.01 e in the median, and by about 0.3 e at most, in perchlorates, where our DFT code's match a calculation with all the electrons."}, "notes": ["Sites are numbered by element in the order of the structure's list, and are given only where an element's atoms differ by 0.05 e or more.", "A Bader charge is not an oxidation state: in a salt it's usually smaller, and in an alloy it also counts how the atoms share the space.", "Our own script averages the atoms' charges, and gives any maximum of the density on a bond between two like atoms of a non-metal or metalloid to those atoms.", "Electrons between the atoms, as in an electride, count as an atom's unless the density has a maximum there.", "The values leave out spin–orbit coupling."], "structure": {"cell": {"a": 4.088, "c": 22.022}, "sites": [["Ca", "2a", 0, 0, 0], ["Pd", "2b", 0, 0, 0.5], ["Pd", "4d", 0, 0.5, 0.25], ["Pd", "8g", 0, 0.5, 0.0952], ["Sb", "4e", 0, 0, 0.3301]], "relaxed_in": "r²SCAN", "starting_structure": "a calculated one from the Alexandria database"}, "values": {"mean_charges_e": {"Ca": 1.33, "Pd": -0.36, "Sb": 0.6}, "charges_of_unlike_sites_e": {"Pd1": -0.5, "Pd2": -0.25, "Pd3": -0.39}, "mean_basin_volumes_Å3": {"Ca": 11.5, "Pd": 19.3, "Sb": 18.7}}, "ground_state": {"method": "r²SCAN", "program": "our DFT code", "energy_above_hull_meV_per_atom": 79, "magnetic_order": "none"}, "run_times": {"this_property": ["Our DFT code, r²SCAN single point with Bader charges (10 atoms, 576 k-points): 36 s on 4 vCPUs (Intel Xeon)."]}}